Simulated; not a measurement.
{"formula": "PdAgAuAl", "space_group": "P4mm", "property": "Mössbauer parameters", "of": {"nucleus": "197Au"}, "method": {"name": "r²SCAN", "program": "dft", "known_error": "Those of linear gold(I) were 11 to 38% too small, and those of square-planar gold(III) up to 1.9 mm/s off, most of all where the measured one is near zero."}, "notes": ["Spin–orbit coupling is left out, which can move the gradients at and beside Au. In our tests it moved some heavy elements' by next to nothing, and Bi's in Bi₂Se₃ by over half."], "structure": {"cell": {"a": 3.001, "c": 7.052}, "sites": [["Pd", "1a", 0, 0, 0], ["Ag", "1b", 0.5, 0.5, 0.2765], ["Au", "1a", 0, 0, 0.564], ["Al", "1b", 0.5, 0.5, 0.8009]], "relaxed_in": "r²SCAN", "starting_structure": "a calculated one from the Alexandria database"}, "values": {"sites": {"Au": {"isomer_shift_mm_per_s": null, "quadrupole_splitting_mm_per_s": 0.0, "Vzz_1e21_V_per_m2": -0.031, "asymmetry": 0, "Vzz_axis": "along c"}}}, "ground_state": {"method": "r²SCAN", "program": "dft", "energy_above_hull_meV_per_atom": 60, "magnetic_order": "none"}, "notes_on_the_results": {"notes": ["The parameters are for atoms at rest. Velocities are for the γ ray of 77.3 keV. The splitting has the sign of eQVzz, for the ground level's tabulated quadrupole moment Q of +547 mb (Stone, IAEA, INDC(NDS)-0833, 2021).", "At Au the isomer shift comes out as +2.32 mm/s.", "By Löwdin's projections in the DFT code, Au's d orbitals hold 9.67 electrons, and dxy + dx²−y² − (dxz + dyz)/2 − dz² is −0.01, with z along the axis of Vzz. These counts move charge from anions to cations, so they compare only between sites with like neighbours, and to about 0.03 electron. A positive imbalance makes Vzz more positive, but uneven p orbitals, which aren't counted, often outweigh it.", "The isomer shift is against a source in Pt, from the density at the nucleus by a straight line that is fitted to the measured shifts of 12 sites. It misses those by nearly a fifth of their range, so the shift isn't given as a value."]}, "run_times": {"this_property": ["r²SCAN single point with electric field gradients (4 atoms, 14,872 k-points): 2.6 min on 4 vCPUs (Intel Xeon).", "r²SCAN single point with electric field gradients on a coarser k-mesh as a check (4 atoms, 5,776 k-points): 35 s on 4 vCPUs (Intel Xeon).", "r²SCAN single point (4 atoms, 3,388 k-points): 24 s on 4 vCPUs (AMD EPYC).", "Together these used 14 vCPU-minutes."]}}